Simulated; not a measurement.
{"formula": "WO(P2O7)", "space_group": "C2/m", "property": "point defect", "of": {"defect": "interstitial Cu"}, "method": {"name": "r²SCAN+rVV10 supercell at one k-point, searched from several starting structures in PBEsol, relaxed in VASP, given its energies by single points in our DFT code, corrected for its size, and set against HSE06's band edges", "program": "VASP 6.6.1 for the supercells' structures, with our DFT code for their energies, our DFT code for the band edges and the permittivity, our DFT code for the search for higher spins, and pydefect 0.10.1 for the correction", "known_error": "Twenty-nine levels of Ti to Cu, nearly all in tetrahedral semiconductors, were 0.2 eV from measured ones on average, but both in gaps of over 3.5 eV were 0.8 too high; formation energies were 0.5 eV off for Schottky and Frenkel pairs, nearly all in halides, and a like calculation of neutral oxygen vacancies was 0.8 eV off. All those tests but the oxygen vacancies' had VASP's energies for the supercells, and not our DFT code's. For those energies the cells weren't relaxed again in our DFT code, which would usually change the energies only slightly. A capture's relaxation and emission peak are more sensitive to that."}, "notes": ["Charges from +3 to −1 were calculated, in a supercell of 88 atoms whose images lie 9.5 Å apart. There, at one mean-value k-point, away from Γ, VASP relaxed eleven defect structures with PBEsol, and then, with r²SCAN+rVV10, the best at each charge that the defect held. A relaxation stops, often at its first step in the second functional, once it is predicted to gain under 4 meV more in the first or 8 meV in the second, and that gain is counted. One that runs out of steps may have up to 50 meV left. The size correction (after Kumagai and Oba) uses a static permittivity of 4.6 to 14.0 by axis.", "Where Cu has a partly filled d or f shell, its levels are less sure, since r²SCAN misplaces such a shell.", "The remaining notes are on the crystal's structure and ground state.", "The gap in r²SCAN+rVV10 is typically 20 to 30% too narrow, by our tests."], "structure": {"cell": {"a": 15.392, "b": 5.148, "c": 6.901, "beta": 102.55}, "sites": [["W", "4i", 0.0996, 0, 0.2943], ["P", "4i", 0.3365, 0, 0.9531], ["P", "4i", 0.3406, 0, 0.3866], ["O", "4i", 0.0126, 0, 0.7554], ["O", "4i", 0.2424, 0, 0.3611], ["O", "4i", 0.24, 0, 0.8814], ["O", "4i", 0.3733, 0, 0.1872], ["O", "8j", 0.112, 0.2648, 0.1089], ["O", "8j", 0.1142, 0.2621, 0.5012]], "relaxed_in": "r²SCAN+rVV10", "starting_structure": "a calculated one from the Materials Project"}, "values": {"host_band_gap_eV": 3.59, "stable_charges": [3, 2, 1, 0], "further_charges_may_be_stable": true, "transition_levels": [{"charges": "+3/+2", "above_valence_band_eV": 0.33, "below_conduction_band_eV": 3.26}, {"charges": "+2/+1", "above_valence_band_eV": 1.79, "below_conduction_band_eV": 1.81}, {"charges": "+1/0", "above_valence_band_eV": 2.92, "below_conduction_band_eV": 0.68, "kind": "electron localised at the defect"}], "formation_energy_with_fermi_level_at_valence_band_top_eV": {"+3": -4.39, "+2": -4.06, "+1": -2.27, "0": 0.65}, "formation_energy_with_fermi_level_in_mid_gap_eV": -0.47, "growth_for_these_energies": {"favours_the_defect": "most", "chemical_potentials_from_elements_at_0_K_eV": {"Cu": -0.07}, "in_equilibrium_with": ["solid CuP₂O₆ from the Materials Project", "solid WPO₅ from the Materials Project"]}, "unpaired_electrons": {"+3": 2, "+2": 1, "+1": 0, "0": 1}, "capture_of_a_carrier": {"charge_before": 2, "captures": "electron", "zero_phonon_line_eV": 1.81, "relaxation_energy_eV": 0.61, "mean_phonon_energy_meV": 84, "huang_rhys_factor": 7.3, "classical_barrier_to_nonradiative_capture_eV": 0.58, "emission_peak_if_radiative_eV": 1.19, "emission_width_at_300_K_eV": 0.56}}, "ground_state": {"method": "r²SCAN+rVV10", "program": "our DFT code", "energy_above_hull_meV_per_atom": 0, "magnetic_order": "none"}, "notes_on_the_results": {"notes": ["Aligned by the mean electrostatic potential, HSE06's valence-band top lies 0.76 eV below r²SCAN+rVV10's, and its conduction-band bottom 0.41 eV above r²SCAN+rVV10's, whose gap is 2.42 eV with the supercell's settings. These values leave out spin–orbit coupling, which hardly changes the ground state's gap. Unless it is said below, a deep level stays put while those edges move, so its depth changes by that edge's shift.", "The formation energies and levels are from single points in our DFT code with r²SCAN+rVV10, at the same k-point, on the structures that VASP relaxed: the perfect cell's and the defect's at charges of +3, +2 and +1, and also as the trapped electron distorts it. The elements' energies are our DFT code's too, as the chemical potentials are. The structures, the spins, the orbitals that decide which states count and the relaxation that follows a capture are VASP's. So are r²SCAN's own gap and band edges above, and the energy by which the perfect crystal traps a carrier, which therefore compares only roughly with the energies here.", "At the level (+1/0) the electron is localised on a single W (one with 6 O neighbours). Its energy is taken from the orbital that it fills, in the distorted cell with that orbital empty, since r²SCAN would spread it out, and moves with the conduction-band bottom from r²SCAN to HSE06. It isn't known whether the defect can turn negative, since no starting structure put a second electron into the first one's distortion.", "At a charge of +1, it has 2 O at 1.80 to 1.86 Å. At a charge of +2, with one unpaired electron and 75% of the atoms' spin on one Cu, it has 2 O at 1.81 to 1.83 Å. At a charge of +3, with two unpaired electrons and 80% of the atoms' spin on one Cu and two O, it has 3 O at 1.82 to 2.20 Å. At a charge of 0 the defect has the localised electron. 61% of its orbital is on one W, with 7% on one Cu and 6% on another W, up to 5.2 Å away. The first W's 6 bonds to O, of 1.69 to 2.13 Å, lengthen by between 0.00 and 0.05 Å.", "From its element at 0 K, whatever else that would form, it costs 0.07 eV less.", "Where a closed shell's last filled and first empty orbitals lay close in energy and were at least partly localised, our DFT code relaxed it in r²SCAN+rVV10 both without spin and as a triplet. For the charge of +3, where they lay 0.02 eV apart, the triplet was then relaxed in VASP too, and there it lies 0.81 eV lower than the closed shell, and so takes its place. For the charge of +1, where they lay 0.85 eV apart, the triplet lies 1.33 eV higher than the closed shell once the spread carriers have moved with the band edges (0.92 eV higher before). No state with opposed spins and no net moment was sought.", "At a charge of +2 the defect can capture an electron from the conduction-band bottom, which frees 1.81 eV. The atoms then move, by 1.9 amu^½ Å in mass-weighted distance, and give 0.61 eV to phonons, so the emission peaks at 1.19 eV. Of that relaxation, 0.26 eV is the correction for the cell's size, mostly for the ions' polarisation beyond it. The motion and its forces are only those within the cell. By the forces that set off that motion, the phonons' mean energy is 84 meV, and so the Huang–Rhys factor is 7.3. That makes the band 0.53 eV wide at half its height in the cold, and 0.56 eV at 300 K. The two states' parabolas cross 0.58 eV up, which is the classical barrier to capture without light. Any error in HSE06's gap passes into these energies. Stiff modes rule the phonons' mean energy, so the Huang–Rhys factor is a lower bound. This isn't the light of a transition within Cu's own d or f shells, which wasn't calculated. The electron is taken from its band's edge, though by this method it first traps itself in this crystal, by 0.41 eV, which would lower the zero-phonon line by as much. In our tests in GaN, this method's emission peaks were 0.15 to 0.9 eV too low.", "By this method an electron also traps itself in the perfect crystal, by 0.41 eV, so no more than the rest of its depth binds it to the defect.", "O₂ is taken as no richer than at 1000 K and 1 bar, and all else is at 0 K. With the Fermi level less than 2.27 eV above the valence-band top its energy is below zero, so it would form until it had pushed the Fermi level back.", "The size correction reaches 1.8 eV, so the energy at a charge of +3 is less sure. The level (+3/+2) lies inside r²SCAN's own valence band, and would leave the gap if it moved with that edge to HSE06's. By this method, the last hole at a charge of +3 is bound hardly more deeply, if at all, than one that traps itself in the perfect crystal, which gains 1.05 eV with its self-interaction avoided. So it may belong or pass to the host, and that charge may not be stable. Each charge's spin was chosen at a k-point that splits degenerate levels, and in PBEsol unless another came close there or a triplet was run as above, so a higher one may be the true one. Only its likeliest places were calculated, so a lower one may have been missed. Only the nearest neighbours are listed, so longer bonds may be left out. In such a compound of W, HSE06's gap may be too wide as well as too narrow, and the levels' depths err with it. The edges' error also passes into the formation energies of charged states, and of those with a shallow or localised carrier."]}, "run_times": {"this_property": ["Our DFT code, r²SCAN single point (22 atoms, 48 k-points): 15 s on 4 vCPUs (AMD EPYC).", "Our DFT code, r²SCAN single point (22 atoms, 144 k-points): 9 s on 16 vCPUs (AMD EPYC).", "Our DFT code, r²SCAN single point with band energies, 2 runs (22 atoms, 48 k-points): 7 s (bands at 38 k-points) and 10 s (bands at 78 k-points) on 16 vCPUs (AMD EPYC).", "Our DFT code, HSE06 single point with band energies (22 atoms, 48 k-points, bands at 2 k-points): 2.2 min on 16 vCPUs (AMD EPYC).", "Our DFT code, r²SCAN single point with band energies (22 atoms, 100 k-points, bands at 4 k-points): 8 s on 16 vCPUs (AMD EPYC).", "Our DFT code, r²SCAN DFPT Γ-point phonons, permittivity and Born charges with their ground state (22 atoms, 72 k-points, further k-points of its own for the field's response): 71 s on 16 vCPUs (AMD EPYC).", "pydefect, finite-size charge corrections, 26 runs: 2 to 6 s each on 4 vCPUs, summing to 90 s.", "Our DFT code, r²SCAN+rVV10 relaxation of a supercell's atoms, to compare its spins, 4 runs (89 atoms, 1 k-point): from 1.8 min (3 steps) to 13 min (spin-polarised, 14 steps) on 4 vCPUs (Intel Xeon), summing to 23 min.", "Our DFT code, r²SCAN+rVV10 single point, 5 runs (1 k-point): from 18 s (88 atoms) to 1.9 min (89 atoms, spin-polarised, charged cell) on 4 vCPUs (Intel Xeon), summing to 5.8 min.", "Our DFT code, r²SCAN+rVV10 single point with band energies, 2 runs (22 atoms, 100 k-points): 24 s (bands at 4 k-points) and 29 s (bands at 14 k-points) on 4 vCPUs (Intel Xeon).", "Its runs, timed or not, include those on the perfect crystal, and any on an element, but not those behind its hull of competing phases."]}}